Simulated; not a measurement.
{"series": "Core levels after a step on α-cristobalite SiO₂(101) with 4.9 single silanols per nm²: first HfCl₄ binds at O–H and loses Cl as HCl; then H₂O replaces the grafted group's Cl with OH, releasing HCl (three times); and in this step MCl₄ binds at the grafted group's O–H and loses Cl as HCl", "what_changes": "the central atom M", "about": "These values are gathered from the members' own records, and the series may have further members that aren't given here. A pair of members is compared in the methods that have both. The methods disagree on it if two put it in opposite orders, each by more than any stated margin, and it's otherwise too close to tell if one is within that margin. Signs are counted likewise. A percentage is null where the mean size is within the margin. Agreement between methods doesn't show that they're right.", "quantities": [{"quantity": "Hf 4f7/2 binding energy from the clean face's vacuum level, in eV", "methods_and_checks": ["Plane-wave PAW DFT in VASP 6.6.1, as the difference of total energies with and without a core hole, corrected on a surface for the hole's periodic images. Each functional takes the same structure, which r²SCAN+rVV10 in our DFT code relaxed, mostly from a learned potential's proposal. Each element's binding energies are tied to one measured line, so the functionals' agreement on their size shows little, and it's their changes between members that test them. The runs have a frozen core, and on our test molecules r²SCAN's 2p shifts of Al, Si, P and S were on average 6 to 7% larger than all-electron PySCF's, by up to 0.6 eV, and some metals' were off by as large a share or more. A small shift whose initial- and final-state parts nearly cancel can be off by a larger one. A member with unlike atoms of an element gives the sort that its note names. Unless the quantity names an element, that atom can be of another element from one member to the next, as the one that binds comes first. Outside metals each face has its own zero, its vacuum level, so a change of binding energy between faces includes that of their potentials, and spectra wouldn't show it as it stands. Members can differ in their site and coverage, and their own records have the known errors."], "members": [{"member": "Hf", "note": "4f7/2 of Hf in Cl3H3Hf2O3, bonded to 3 O, and to 2 O of the surface; its sort is unchecked against measurements", "r²SCAN": 23.07, "HSE06": 23.1, "PBEsol": 22.68}, {"member": "Si", "note": "4f7/2 of Hf in Cl3H3HfO3Si, bonded to 3 O, and to 2 O of the surface; its sort is unchecked against measurements", "r²SCAN": 23.23, "HSE06": 23.26, "PBEsol": 22.82}, {"member": "Ti", "note": "4f7/2 of Hf in Cl3H3HfO3Ti, bonded to 3 O, and to 2 O of the surface; its own record has a doubt; its sort is unchecked against measurements", "r²SCAN": 22.89, "HSE06": 22.92, "PBEsol": 22.49}, {"member": "Zr", "note": "4f7/2 of Hf in Cl3H3HfO3Zr, bonded to 3 O, and to 2 O of the surface; its sort is unchecked against measurements", "r²SCAN": 23.08, "HSE06": 23.1, "PBEsol": 22.67}], "agreement": {"margin": 0.1, "all methods": {"on_each_member's_sign": {"agree": 4, "disagree": 0}, "on_each_pair's_order": {"agree": 5, "disagree": 0, "too_close_to_tell": 1}}, "HSE06 against r²SCAN": {"on_each_member's_sign": {"agree": 4, "disagree": 0}, "on_each_pair's_order": {"agree": 5, "disagree": 0, "too_close_to_tell": 1}, "mean_difference": 0.0275, "mean_absolute_difference_as_percent_of_the_mean_size": 0.1, "mean_absolute_difference_in_changes_between_members_as_percent_of_their_mean_size": 2.9}, "PBEsol against r²SCAN": {"on_each_member's_sign": {"agree": 4, "disagree": 0}, "on_each_pair's_order": {"agree": 5, "disagree": 0, "too_close_to_tell": 1}, "mean_difference": -0.402, "mean_absolute_difference_as_percent_of_the_mean_size": 1.7, "mean_absolute_difference_in_changes_between_members_as_percent_of_their_mean_size": 6.8}}}, {"quantity": "Cl 2p3/2 binding energy from the clean face's vacuum level, in eV", "methods_and_checks": ["Plane-wave PAW DFT in VASP 6.6.1, as the difference of total energies with and without a core hole, corrected on a surface for the hole's periodic images. Each functional takes the same structure, which r²SCAN+rVV10 in our DFT code relaxed, mostly from a learned potential's proposal. Each element's binding energies are tied to one measured line, so the functionals' agreement on their size shows little, and it's their changes between members that test them. The runs have a frozen core, and on our test molecules r²SCAN's 2p shifts of Al, Si, P and S were on average 6 to 7% larger than all-electron PySCF's, by up to 0.6 eV, and some metals' were off by as large a share or more. A small shift whose initial- and final-state parts nearly cancel can be off by a larger one. A member with unlike atoms of an element gives the sort that its note names. Unless the quantity names an element, that atom can be of another element from one member to the next, as the one that binds comes first. Outside metals each face has its own zero, its vacuum level, so a change of binding energy between faces includes that of their potentials, and spectra wouldn't show it as it stands. Members can differ in their site and coverage, and their own records have the known errors."], "members": [{"member": "Hf", "note": "2p3/2 of Cl in Cl3H3Hf2O3, bonded to Hf; its sort is unchecked against measurements", "r²SCAN": 205.13, "HSE06": 205.16, "PBEsol": 205.12}, {"member": "Si", "note": "2p3/2 of Cl in Cl3H3HfO3Si, bonded to Si; the mean of 1 at 204.77 and 2 at 205.61 in r²SCAN; its sort is unchecked against measurements", "r²SCAN": 205.33, "HSE06": 205.35, "PBEsol": 205.29}, {"member": "Ti", "note": "2p3/2 of Cl in Cl3H3HfO3Ti, bonded to Ti; its own record has a doubt; its sort is unchecked against measurements", "r²SCAN": 204.79, "HSE06": 204.86, "PBEsol": 204.77}, {"member": "Zr", "note": "2p3/2 of Cl in Cl3H3HfO3Zr, bonded to Zr; its sort is unchecked against measurements", "r²SCAN": 205.11, "HSE06": 205.15, "PBEsol": 205.07}], "agreement": {"margin": 0.1, "all methods": {"on_each_member's_sign": {"agree": 4, "disagree": 0}, "on_each_pair's_order": {"agree": 5, "disagree": 0, "too_close_to_tell": 1}}, "HSE06 against r²SCAN": {"on_each_member's_sign": {"agree": 4, "disagree": 0}, "on_each_pair's_order": {"agree": 5, "disagree": 0, "too_close_to_tell": 1}, "mean_difference": 0.04, "mean_absolute_difference_as_percent_of_the_mean_size": 0.0, "mean_absolute_difference_in_changes_between_members_as_percent_of_their_mean_size": 9.8}, "PBEsol against r²SCAN": {"on_each_member's_sign": {"agree": 4, "disagree": 0}, "on_each_pair's_order": {"agree": 5, "disagree": 0, "too_close_to_tell": 1}, "mean_difference": -0.0275, "mean_absolute_difference_as_percent_of_the_mean_size": 0.0, "mean_absolute_difference_in_changes_between_members_as_percent_of_their_mean_size": 6.7}}}, {"quantity": "O 1s binding energy from the clean face's vacuum level, in eV", "methods_and_checks": ["Plane-wave PAW DFT in VASP 6.6.1, as the difference of total energies with and without a core hole, corrected on a surface for the hole's periodic images. Each functional takes the same structure, which r²SCAN+rVV10 in our DFT code relaxed, mostly from a learned potential's proposal. Each element's binding energies are tied to one measured line, so the functionals' agreement on their size shows little, and it's their changes between members that test them. The runs have a frozen core, and on our test molecules r²SCAN's 2p shifts of Al, Si, P and S were on average 6 to 7% larger than all-electron PySCF's, by up to 0.6 eV, and some metals' were off by as large a share or more. A small shift whose initial- and final-state parts nearly cancel can be off by a larger one. A member with unlike atoms of an element gives the sort that its note names. Unless the quantity names an element, that atom can be of another element from one member to the next, as the one that binds comes first. Outside metals each face has its own zero, its vacuum level, so a change of binding energy between faces includes that of their potentials, and spectra wouldn't show it as it stands. Members can differ in their site and coverage, and their own records have the known errors."], "members": [{"member": "Hf", "note": "1s of O in Cl3H3Hf2O3, bonded to H and 2 Hf; the mean of 1 at 538.06 and 1 at 538.85 in r²SCAN; its sort is unchecked against measurements", "r²SCAN": 538.46, "HSE06": 538.5, "PBEsol": 538.41}, {"member": "Si", "note": "1s of O in Cl3H3HfO3Si, bonded to H, Si and Hf; its sort is unchecked against measurements", "r²SCAN": 539.1, "HSE06": 539.11, "PBEsol": 539.04}, {"member": "Ti", "note": "1s of O in Cl3H3HfO3Ti, bonded to H, Ti and Hf; the mean of 1 at 537.66 and 1 at 538.49 in r²SCAN; its own record has a doubt; its sort is unchecked against measurements", "r²SCAN": 538.07, "HSE06": 538.13, "PBEsol": 538.02}, {"member": "Zr", "note": "1s of O in Cl3H3HfO3Zr, bonded to H, Zr and Hf; its sort is unchecked against measurements", "r²SCAN": 538.03, "HSE06": 538.07, "PBEsol": 537.98}], "agreement": {"margin": 0.1, "all methods": {"on_each_member's_sign": {"agree": 4, "disagree": 0}, "on_each_pair's_order": {"agree": 5, "disagree": 0, "too_close_to_tell": 1}}, "HSE06 against r²SCAN": {"on_each_member's_sign": {"agree": 4, "disagree": 0}, "on_each_pair's_order": {"agree": 5, "disagree": 0, "too_close_to_tell": 1}, "mean_difference": 0.0375, "mean_absolute_difference_as_percent_of_the_mean_size": 0.0, "mean_absolute_difference_in_changes_between_members_as_percent_of_their_mean_size": 4.2}, "PBEsol against r²SCAN": {"on_each_member's_sign": {"agree": 4, "disagree": 0}, "on_each_pair's_order": {"agree": 5, "disagree": 0, "too_close_to_tell": 1}, "mean_difference": -0.0525, "mean_absolute_difference_as_percent_of_the_mean_size": 0.0, "mean_absolute_difference_in_changes_between_members_as_percent_of_their_mean_size": 0.8}}}, {"quantity": "shift from the substrate's own line, of a surface atom that the species has changed, in eV", "methods_and_checks": ["Plane-wave PAW DFT in VASP 6.6.1, as the difference of total energies with and without a core hole, corrected on a surface for the hole's periodic images. Each functional takes the same structure, which r²SCAN+rVV10 in our DFT code relaxed, mostly from a learned potential's proposal. Each element's binding energies are tied to one measured line, so the functionals' agreement on their size shows little, and it's their changes between members that test them. The runs have a frozen core, and on our test molecules r²SCAN's 2p shifts of Al, Si, P and S were on average 6 to 7% larger than all-electron PySCF's, by up to 0.6 eV, and some metals' were off by as large a share or more. A small shift whose initial- and final-state parts nearly cancel can be off by a larger one. A member with unlike atoms of an element gives the sort that its note names. Unless the quantity names an element, that atom can be of another element from one member to the next, as the one that binds comes first. Outside metals each face has its own zero, its vacuum level, so a change of binding energy between faces includes that of their potentials, and spectra wouldn't show it as it stands. Members can differ in their site and coverage, and their own records have the known errors."], "members": [{"member": "Hf", "note": "1s of surface O bonded to Si, and to Hf of the species; the mean of 1 at -0.89 and 1 at -0.58 in r²SCAN; its sort is unchecked against measurements", "r²SCAN": -0.74, "HSE06": -0.71, "PBEsol": -0.68}, {"member": "Si", "note": "1s of surface O bonded to Si, and to Hf of the species; its sort is unchecked against measurements", "r²SCAN": -0.78, "HSE06": -0.75, "PBEsol": -0.72}, {"member": "Ti", "note": "1s of surface O bonded to Si, and to Hf of the species; its own record has a doubt; its sort is unchecked against measurements", "r²SCAN": -1.0, "HSE06": -0.96, "PBEsol": -0.93}, {"member": "Zr", "note": "1s of surface O bonded to Si, and to Hf of the species; the mean of 1 at -0.92 and 1 at -0.58 in r²SCAN; its sort is unchecked against measurements", "r²SCAN": -0.75, "HSE06": -0.72, "PBEsol": -0.7}], "agreement": {"margin": 0.1, "all methods": {"on_each_member's_sign": {"agree": 4, "disagree": 0}, "on_each_pair's_order": {"agree": 3, "disagree": 0, "too_close_to_tell": 3}}, "HSE06 against r²SCAN": {"on_each_member's_sign": {"agree": 4, "disagree": 0}, "on_each_pair's_order": {"agree": 3, "disagree": 0, "too_close_to_tell": 3}, "mean_difference": 0.0325, "mean_absolute_difference_as_percent_of_the_mean_size": 4.0, "mean_absolute_difference_in_changes_between_members_as_percent_of_their_mean_size": 3.7}, "PBEsol against r²SCAN": {"on_each_member's_sign": {"agree": 4, "disagree": 0}, "on_each_pair's_order": {"agree": 3, "disagree": 0, "too_close_to_tell": 3}, "mean_difference": 0.06, "mean_absolute_difference_as_percent_of_the_mean_size": 7.3, "mean_absolute_difference_in_changes_between_members_as_percent_of_their_mean_size": 7.4}}}]}